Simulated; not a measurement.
{"formula": "YbNi2F8", "space_group": "C2", "property": "effective masses", "method": {"name": "r²SCAN+U without spin–orbit coupling or phonons, as the bare bands' conductivity masses, averaged over each edge's carriers at 300 K", "program": "The DFT code and BoltzTraP2 26.3.1"}, "notes": ["A carrier's mass is the harmonic mean over directions.", "The distance to the next band is the least at one k-point, among the states within 0.1 eV of the edge.", "The masses are averaged over magnetic domains.", "The moments are held in their order, which a real crystal may have lost at 300 K. Another order, even of nearly the same energy, can halve or double a heavy mass.", "Values are capped at 50 mₑ. A heavier mass is only rough, and the interpolation's noise can make it far too light.", "These masses can depend strongly on the U, and with the same U two codes differed by a quarter in one of our tests. Real carriers in such a crystal may hop as small polarons, which are left out.", "The remaining notes are on the crystal's structure and ground state.", "r²SCAN binds trivalent Yb too weakly, by about 0.6 eV for each Yb atom beyond its usual error, and divalent YbCl₂ by 0.4, in our tests against measurement. It also puts Yb's filled 4f levels too high, which narrows the gap of a compound of divalent Yb or closes it.", "The ground state's two gaps alone don't show whether spin–orbit coupling has inverted the bands.", "Beside the open 4f shell of trivalent Ce, Eu or Yb, the gap in r²SCAN+U usually opens at the 4f levels, and was 4 to 8 times too narrow in our tests on five oxides.", "With spin–orbit coupling a gap in r²SCAN+U is usually too narrow, unless the bands are inverted, so it needn't be nearer the real one than the gap without.", "r²SCAN+U can choose the wrong magnetic order, or give one to a crystal that really has none."], "caution": "Some of these results are doubtful; see the notes after them.", "structure": {"cell": {"a": 6.76, "b": 10.831, "c": 4.674, "beta": 131.45}, "sites": [["Yb", "2a", 0, 0, 0], ["Ni", "2b", 0, 0.3008, 0.5], ["Ni", "2b", 0, 0.7115, 0.5], ["F", "4c", 0.1631, 0.1852, 0.4285], ["F", "4c", 0.1689, 0.4159, 0.4471], ["F", "4c", 0.1709, 0.8332, 0.9288], ["F", "4c", 0.1897, 0.5903, 0.9119]], "relaxed_in": "r²SCAN+U (U = 2.4 eV on Ni)", "starting_structure": "a calculated one from the Alexandria database"}, "values": {"electron_mass_mₑ": 39, "electron_masses_by_direction_mₑ": {"at 8° from a": 24, "along b": 41, "at 8° from the normal to the ab plane": "over 50"}, "electron_density_of_states_mass_mₑ": 22, "effective_density_of_conduction_states_at_300_K_per_cm3": 2.6e+21, "distance_to_the_next_conduction_band_of_its_spin_eV": 0.52, "hole_mass_mₑ": "over 50", "hole_masses_by_direction_mₑ": {"along b": "over 50", "at 4° from the normal to the ab plane": "over 50", "at 4° from a": "over 50"}, "hole_density_of_states_mass_mₑ": 31, "effective_density_of_valence_states_at_300_K_per_cm3": 4.4e+21, "distance_to_the_next_valence_band_of_its_spin_eV": 0.05}, "ground_state": {"method": "r²SCAN+U", "program": "dft", "energy_above_hull_meV_per_atom": 91, "magnetic_order": "antiferromagnetic"}, "notes_on_the_results": {"notes": ["Spin–orbit coupling, which is left out, takes much of r²SCAN+U's gap, so the real masses may be far from these, and even several times lighter.", "Electrons: 24.0 mₑ at 8° from a, 40.8 along b and 90 at 8° from the normal to the ab plane, with a harmonic mean of 38.8. Their density-of-states mass, with all bands and valleys, is 21.9 mₑ. At the edge's own wavevector, the next band of its spin lies 0.62 eV higher. Among the states within 0.1 eV of the edge, that vertical distance falls to about 0.52 eV.", "Holes: 67 mₑ along b, 150 at 4° from the normal to the ab plane and 920 at 4° from a, with a harmonic mean of 130. Their density-of-states mass, with all bands and valleys, is 31.2 mₑ. At the edge's own wavevector, the next band of its spin lies 0.09 eV lower. Among the states within 0.1 eV of the edge, that vertical distance falls to about 0.05 eV.", "The gap of these bands, 0.55 eV, is well under HSE06's, 2.02, but HSE06 can overstate the gaps of such compounds, so either may be the nearer.", "The real crystal may be a metal, without these band edges.", "The magnetic cell is twice as large as the crystal's primitive cell. That folds the bands, so the next band can be the same one, brought from another wavevector.", "The remaining notes are on the crystal's structure and ground state.", "Relaxing the crystal in its magnetic order failed or led to another order, so its structure is not its own minimum."], "on_the_method": {"known_error": "We have no test on magnets or on bands as narrow as its electrons' and holes', whose masses depend strongly on the functional and the U, and whose real carriers often hop as small polarons."}}, "run_times": {"this_property": ["r²SCAN+U single point with band energies, 5 runs (22 atoms, 180 k-points, spin-polarised): from 4.2 min (bands at 2 k-points) to 16 min (bands at 320 k-points) on 16 vCPUs, summing to 48 min.", "BoltzTraP2, band interpolation and Boltzmann transport (22 atoms, 14 bands, 110 irreducible k-points): 8 s on 4 vCPUs (AMD EPYC).", "Together these used 13 vCPU-hours."]}}